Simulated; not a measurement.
{"formula": "Y5Pt3", "space_group": "P6_3/mcm", "property": "surface energy and work function", "of": {"face": "(1 0 -1 0)", "terminations": ["YPt, with Y at 1.81 Å beneath it as cut", "Y, with Y at 0.62 Å and Pt at 1.07 Å beneath it as cut"]}, "method": {"name": "r²SCAN on a slab", "program": "dft", "known_error": "In our r²SCAN tests, work functions were 0.2 eV too low on average and up to 0.7 (37 faces of 16 crystals), and five elements' mean surface energies within 21% of measurement; compounds' are untested."}, "notes": ["The surface stress is rough: in our test on one face of a metal, it went from 0.8 to 1.9 N/m with the mesh and the thickness.", "The cut breaks 22.9 Y–Y (3.59 to 3.74 Å) and 15.3 Y–Pt (2.92 to 3.02 Å) bonds per nm², for the two new faces together.", "The slab's two sides differ, so its energy and stress are their means, and any pair of numbers is in the order of the terminations.", "The slab is bare and stoichiometric. A learned potential (PET-OMat) chose its cut and starting positions, from which r²SCAN relaxed it, with its middle held. A reconstruction may have been missed, and no other thickness was tried.", "The values leave out spin–orbit coupling.", "The remaining notes are on the crystal's structure and ground state.", "A real form can lie above another if it is made at high pressure or temperature. DFT can also misrank two forms, as r²SCAN puts rutile above anatase, and hcp Co above bcc."], "structure": {"cell": {"a": 8.445, "c": 6.193}, "sites": [["Y", "4d", "1/3", "2/3", 0], ["Y", "6g", 0.248, 0, 0.25], ["Pt", "6g", 0.6055, 0, 0.25]], "relaxed_in": "r²SCAN", "starting_structure": "a calculated one from the Materials Project", "slab": {"atoms": 32, "thickness_A": 14.6, "surface_cell": {"a": 6.19, "b": 8.45, "gamma": 90.0}}}, "values": {"mean_surface_energy_J_per_m2": 1.18, "work_function_eV": [3.13, 3.35], "mean_tensile_surface_stress_averaged_over_directions_N_per_m": 0.8, "outer_atoms_move_out_from_slab_middle_A": [{"Pt": -0.21, "Y": 0.04}, {"Y": -0.17}]}, "ground_state": {"method": "r²SCAN", "program": "dft", "energy_above_hull_meV_per_atom": 41, "magnetic_order": "none"}, "notes_on_the_results": {"notes": ["The remaining notes are on the crystal's structure and ground state.", "The crystal lies 41 meV per atom above another structure of this formula, one from Alexandria in space group P4/ncc."]}, "run_times": {"this_property": ["The learned potential PET-OMat, first guess at the structure, which DFT may not use (16 atoms): 10 s on 4 vCPUs (AMD EPYC).", "The learned potential PET-OMat, screening and relaxations of candidate slabs, 3 runs (at most 112 atoms): from 98 s (1 face) to 4.3 min (12 faces) on 16 vCPUs (AMD EPYC), summing to 8.2 min.", "r²SCAN relaxation in a fixed cell, 5 runs (cell with vacuum): from 33 s (32 atoms, 25 k-points, 5 steps) to 4.1 min (48 atoms, 20 k-points, 8 steps) on 16 vCPUs (AMD EPYC), summing to 10 min.", "r²SCAN single point, 9 runs: from 12 s (16 atoms, 539 k-points) to 2.6 min (48 atoms, 42 k-points, cell with vacuum) on 16 vCPUs (AMD EPYC), summing to 10 min.", "Together these used 7.6 vCPU-hours.", "These runs were for 5 cuts of its faces together."]}}